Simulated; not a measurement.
{"formula": "Ba4La2Ti3Nb2O18", "space_group": "R-3m", "property": "relaxed structure and formation energy", "method": {"name": "r²SCAN", "program": "dft", "known_error": "On oxides and halides in our tests, it missed measured formation enthalpies by 0.07 eV per atom and volumes by 1% on average. Its competing phases and elements may have used any of our builds. Put on one zero, their energies agreed within 0.13 meV per atom in nine of ten, but about one magnetic run in fifty ended in another state."}, "notes": ["A learned potential took the relaxation's first steps, and DFT finished it. No distortion of lower symmetry was looked for, except any that an order of spins or orbitals brings, so the crystal may be unstable against one.", "The hull is built from a list of measured and predicted phases of these elements, in the same method. Most of those were relaxed by a learned potential and then loosely by DFT, which in a few left the potential's cell as it was.", "In our tests the cohesive energies of 22 transition metals missed by 0.4 eV per atom on average, and a compound carries its elements' errors in proportion.", "A label such as Ba1 counts that element's sites, in the structure's order.", "Our list of phases has no other structure of this formula, so none was compared.", "The relaxed crystal is itself among the listed phases, one from the Materials Project.", "The gap in r²SCAN is typically 20 to 30% too narrow, by our tests."], "structure": {"cell": {"a": 5.668, "c": 41.591}, "sites": [["Ba", "6c", 0, 0, 0.1879], ["Ba", "6c", 0, 0, 0.3603], ["La", "6c", 0, 0, 0.0852], ["Ti", "3a", 0, 0, 0], ["Ti", "6c", 0, 0, 0.2778], ["Nb", "6c", 0, 0, 0.4468], ["O", "18h", 0.1627, 0.8373, 0.1333], ["O", "18h", 0.163, 0.837, 0.9717], ["O", "18h", 0.1645, 0.8355, 0.2523]], "relaxed_in": "r²SCAN", "before_relaxation": {"source": "a calculated one from the Materials Project", "space_group": "R-3m", "cell": {"a": 5.727, "c": 42.201}, "sites": [["Ba", "6c", 0, 0, 0.1881], ["Ba", "6c", 0, 0, 0.3603], ["La", "6c", 0, 0, 0.0853], ["Ti", "3a", 0, 0, 0], ["Ti", "6c", 0, 0, 0.2784], ["Nb", "6c", 0, 0, 0.4461], ["O", "18h", 0.1614, 0.8386, 0.1328], ["O", "18h", 0.1633, 0.8367, 0.972], ["O", "18h", 0.1645, 0.8355, 0.2529]]}}, "values": {"formation_energy_eV_per_atom": -3.387, "energy_above_hull_meV_per_atom": 22, "cohesive_energy_eV_per_atom": 6.63, "band_gap_eV": 2.74, "gap_is_direct": true, "least_direct_gap_eV": 2.74, "density_g_per_cm3": 6.22, "volume_Å3_per_atom": 13.3, "magnetic_order": "none", "dimensions_of_bonding": 3, "is_polar": false, "nearest_neighbours_Å": {"Nb–O": 1.87, "Ti–O": 1.93, "La–O": 2.56, "Ba–O": 2.77}, "neighbours": {"Ba1": "12 O (3 at 2.77, 6 at 2.88 and 3 at 3.13 Å) [BaO₁₂ anticuboctahedron]", "Ba2": "12 O (3 at 2.79, 6 at 2.83 and 3 at 2.84 Å) [BaO₁₂ cuboctahedron]", "La": "12 O (3 at 2.56, 6 at 2.84 and 3 at 2.86 Å) [LaO₁₂ cuboctahedron]", "Ti1 and Ti2": "6 O at 1.93 to 2.02 Å [TiO₆ octahedron]", "Nb": "6 O (3 at 1.87 and 3 at 2.14 Å) [NbO₆ octahedron, uneven bonds, angles 84 to 102°]", "O1": "1 Nb at 1.87 Å, 1 La at 2.56 Å and 3 Ba (1 at 2.77 and 2 at 2.88 Å)", "O2": "2 Ti at 1.99 and 2.02 Å (178° apart), 3 Ba (2 at 2.83 and 1 at 2.84 Å) and 1 La at 2.86 Å", "O3": "1 Ti at 1.93 Å, 1 Nb at 2.14 Å (Ti–O–Nb 174°), 2 Ba at 2.79 and 3.13 Å and 2 La at 2.84 Å"}, "shortest_distances_of_other_pairs_Å": {"Ba–Ti": 3.43, "La–Nb": 3.48, "La–Ti": 3.5, "Ba–Nb": 3.53, "Ba–Ba": 3.72}, "lowest_mixture_of_other_formulas": [{"formula": "Ba5Nb4O15", "space_group": "P-3m1", "share_of_atoms": 0.414, "formation_energy_eV_per_atom": -3.21, "structure_is_from": "the Materials Project"}, {"formula": "BaLa2Ti3O10", "space_group": "P2_1/m", "share_of_atoms": 0.276, "formation_energy_eV_per_atom": -3.571, "structure_is_by_analogy": true}, {"formula": "BaTiO3", "space_group": "R3m", "share_of_atoms": 0.172, "formation_energy_eV_per_atom": -3.408, "structure_is_from": "the Materials Project"}, {"formula": "La2TiO5", "space_group": "Pnma", "share_of_atoms": 0.138, "formation_energy_eV_per_atom": -3.678, "structure_is_from": "the Materials Project"}], "energy_above_that_mixture_meV_per_atom": 22}, "notes_on_the_results": {"notes": ["Through its 12 O, Ba1 shares faces with 3 Ba, 4 La, 1 Ti and 3 Nb, and corners with 9 Ba and 3 Nb. Through its 12 O, Ba2 shares faces with 3 Ba, 3 La, 7 Ti and 1 Nb, and corners with 9 Ba and 3 La. Through its 12 O, La shares faces with 7 Ba, 4 Ti and 3 Nb, and corners with 3 Ba and 6 La. Through its 6 O, Ti1 shares faces with 6 Ba and 2 La, and corners with 6 Ti (Ti–O–Ti 178°). Through its 6 O, Ti2 shares faces with 5 Ba and 3 La, and corners with 3 Ti (Ti–O–Ti 178°) and 3 Nb. Through its 6 O, Nb shares faces with 4 Ba and 3 La, and corners with 3 Ba and 3 Ti.", "The formation energy is relative to bcc Ba, double hcp La, ω-Ti (lower in r²SCAN than its usual form), bcc Nb and O₂ molecules.", "No moments survive from a start with parallel spins.", "The band gap is direct, at Γ."]}, "run_times": {"relaxation_and_ground_state": ["The learned potential PET-MAD, first guess at the structure, which DFT may not use (29 atoms): 12 s on 4 vCPUs (Intel Xeon).", "r²SCAN single point, 2 runs (29 atoms): 3 s (121 k-points) and 3 s (32 k-points, spin-polarised) on one H100 GPU.", "r²SCAN relaxation (29 atoms, 32 k-points, 7 steps): 32 s on 4 vCPUs (Intel Xeon 6975P-C).", "r²SCAN single point with band energies (29 atoms, 32 k-points, bands at 39 k-points): 9 s on 16 vCPUs (AMD EPYC).", "r²SCAN single point with band energies (29 atoms, 32 k-points, bands at 8 k-points): 23 s on 4 vCPUs (Intel Xeon Platinum 8488C).", "Together these used 6.9 vCPU-minutes and 6 s of an H100."]}}